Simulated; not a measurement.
{"formula": "MnCoIrSn", "space_group": "F-43m", "property": "magnetocrystalline anisotropy and orbital moments", "method": {"name": "r²SCAN with spin–orbit coupling, by second variation with a local stand-in for r²SCAN's exchange–correlation kernel in the spins' response", "program": "dft", "known_error": "We haven't tested its orbital moments against measurements."}, "notes": ["Orbital moments are means over a site's atoms, within atomic spheres, in second variation, and positive where parallel to the atom's spin.", "The finest k-mesh has 729 points, with 45 empty bands and a smearing of 0.1 eV.", "The remaining notes are on the crystal's structure and ground state.", "r²SCAN puts the magnetic metals Cr, Fe and Co too low in energy beside many of their compounds, so one that has been made can seem unstable, most of all where that element is among its competing phases.", "r²SCAN can give a metal moments that are too large, or that the real one lacks, and can choose the wrong order."], "structure": {"cell": {"a": 6.164}, "sites": [["Mn", "4a", 0, 0, 0], ["Co", "4c", 0.25, 0.25, 0.25], ["Ir", "4d", 0.75, 0.75, 0.75], ["Sn", "4b", 0.5, 0.5, 0.5]], "relaxed_in": "r²SCAN", "starting_structure": "a calculated one from the Open Quantum Materials Database"}, "values": {"anisotropy_constant_MJ_per_m3": null, "spin_magnetisation_T": 1.02, "orbital_moments_μB": {"spins along a": {"Mn": 0.04, "Co": 0.024, "Ir": -0.035}}}, "ground_state": {"method": "r²SCAN", "program": "dft", "energy_above_hull_meV_per_atom": 6, "magnetic_order": "ferromagnetic"}, "notes_on_the_results": {"notes": ["Spin–orbit coupling is added to the collinear state by second variation. In r²SCAN the spin moments within atomic spheres are Mn 3.67, Co 1.47, Ir 0.20, Sn −0.04 μB.", "The crystal and its order are cubic, so to second order in the coupling no direction is favoured. The fourth-order constant that is left isn't calculated. In a metal it is usually some hundredths of a MJ/m³, but can be much more where an atom has a large orbital moment."]}, "run_times": {"this_property": ["r²SCAN single point with force-theorem magnetic anisotropy (4 atoms, 9×9×9 k-mesh, spin-polarised): 38 s on 4 vCPUs (Intel Xeon)."]}}